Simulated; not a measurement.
{"formula": "Zn3Ni2Mn4O12", "space_group": "C2/c", "property": "orbital make-up of the electronic states", "method": {"name": "r²SCAN+U (U = 2.4 eV on Ni and 1.7 eV on Mn), with Löwdin's projections of the states", "program": "our DFT code", "known_error": "In our tests on eleven compounds of Cr to Ni, VASP's U, which acts on other orbitals than our DFT code's, gave the d states 1 to 9 points more of the valence edge, in one made the lowest empty state another band's, and moved the d states' centre up by up to 0.4 eV and the anion's p down by up to 0.6 in the five where those were compared, while another choice of orbitals often changes a share by 10 to 60% of itself."}, "notes": ["Our DFT code projects the states on free atoms' orbitals, made orthogonal by Löwdin's method, and our own script averages over energy, so counts and shares are approximate.", "A shell's centre is the mean energy of the middle 80% of its filled states, over all its element's atoms, and its marks are the means around their 10% and 90% points. Its count includes its share of the bonds, so a formally empty shell has one too.", "What a shell has below the lowest energy that is counted, as in the 2s bands of N, O and F, is left out, so its count can be short.", "In our tests against measurement (in arXiv:1505.05245 and arXiv:2007.11150), r²SCAN put the d states of Zn and Cd 1.6 to 3.2 eV too high.", "Energies are from the valence-band top, and states are counted down to −12 eV, or −17 for Zn 3d. A shell may have gaps between its marks, so its centre is a mean and needn't be a level. Weight in a distant band can pull a mark far out, and the centre too.", "The U lowers the filled states of the shell that it acts on and raises the empty ones, so these figures depend on its size.", "The shares of the highest filled and the lowest empty state are means over any states that are degenerate with them. Those within 0.3 eV can differ, since a flatter band nearby can outweigh that state.", "The rest of the states lies in shells that aren't named, such as most elements' outer s, or in no orbital, as between the atoms. Most metals' empty p shells aren't projected on, so their neighbours' counts and shares take in part of that weight.", "The remaining notes are on the crystal's structure and ground state.", "In our tests on oxides, the gap in r²SCAN with a U missed measured ones by 0.5 eV on average, and was about as often too wide as too narrow.", "r²SCAN+U can choose the wrong magnetic order, or give one to a crystal that really has none."], "caution": "The crystal's structure or ground state is in some doubt; see the notes after the results.", "values": {"filled_shells": {"Zn 3d": {"electrons_per_atom": 9.9, "centre_eV": -5.68, "lower_mark_eV": -6.8, "upper_mark_eV": -3.5}, "Ni 3d": {"electrons_per_atom": 8.2, "centre_eV": -3.18, "lower_mark_eV": -6.0, "upper_mark_eV": -1.5}, "Mn 3d": {"electrons_per_atom": 4.8, "centre_eV": -4.58, "lower_mark_eV": -7.0, "upper_mark_eV": -2.0}, "O 2p": {"electrons_per_atom": 5.1, "centre_eV": -4.22, "lower_mark_eV": -6.8, "upper_mark_eV": -1.7}}, "shares_within_0.3_eV_of_the_valence_band_top_percent": {"O 2p": 53, "Mn 3d": 40, "Ni 3d": 2, "Zn 3d": 1, "the rest": 4}, "shares_within_0.3_eV_of_the_conduction_band_bottom_percent": {"Mn 3d": 54, "O 2p": 25, "Zn 3d": 1, "the rest": 20}, "shares_of_the_highest_filled_state_percent": {"O 2p": 54, "Mn 3d": 37, "Ni 3d": 3, "Zn 3d": 2, "the rest": 4}, "shares_of_the_lowest_empty_state_percent": {"Mn 3d": 57, "O 2p": 19, "Zn 3d": 1, "the rest": 23}, "other_spins_edge_below_the_valence_band_top_eV": 0.67, "other_spins_edge_above_the_conduction_band_bottom_eV": 1.31, "top_and_bottom_have_opposite_spins": false}, "structure": {"cell": {"a": 8.315, "b": 8.422, "c": 13.035, "beta": 107.79}, "sites": [["Zn", "4e", 0, 0.8646, 0.25], ["Zn", "8f", 0.1598, 0.3613, 0.5838], ["Ni", "8f", 0.0864, 0.2454, 0.1685], ["Mn", "4a", 0, 0, 0], ["Mn", "4c", 0.25, 0.25, 0], ["Mn", "8f", 0.1634, 0.493, 0.3338], ["O", "8f", 0.0229, 0.2248, 0.0041], ["O", "8f", 0.0747, 0.4946, 0.1775], ["O", "8f", 0.1043, -0.0005, 0.1632], ["O", "8f", 0.1562, 0.2703, 0.3293], ["O", "8f", 0.1733, 0.276, 0.843], ["O", "8f", 0.2385, 0.4942, 0.4865]], "relaxed_in": "r²SCAN+U (U = 2.4 eV on Ni and 1.7 eV on Mn)", "starting_structure": "a calculated one from the Materials Project"}, "ground_state": {"method": "r²SCAN+U", "program": "our DFT code", "energy_above_hull_meV_per_atom": 12, "magnetic_order": "ferrimagnetic"}, "notes_on_the_results": {"notes": ["The remaining notes are on the crystal's structure and ground state.", "The electrons with a U may settle in several states, and this is the lowest that a search found in this cell."]}, "run_times": {"this_property": ["Our DFT code, r²SCAN+U single point with density of states (42 atoms, 75 k-points, 500-point k-mesh for the density of states, spin-polarised): 4.8 min on 16 vCPUs (AMD EPYC)."]}}